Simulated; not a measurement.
{"formula": "Li2AgSbBr6", "space_group": "R3", "property": "spin–orbit splittings at the band edges", "method": {"name": "r²SCAN with spin–orbit coupling", "program": "dft", "known_error": "In our tests on 11 semiconductors with no atom heavier than tellurium, r²SCAN's split-off energies were typically 5% under the measured ones (in Carrier and Wei, arXiv:cond-mat/0403409), while its gaps are usually too narrow, and its spin splittings have had only one test against measurement (Sakano et al., arXiv:1205.3005)."}, "notes": ["The bands, and so the gap, were made self-consistent with spin–orbit coupling, with no atom moved.", "Coordinates of k are in the reciprocal axes of the conventional cell.", "The remaining notes are on the crystal's structure and ground state.", "r²SCAN+rVV10 puts Cu's and Ag's filled d levels too high, so such a compound's gap is typically 1 to 2 eV too narrow, and can close."], "values": {"r²SCAN_gap_without_the_coupling_eV": 2.65, "r²SCAN_gap_with_the_coupling_eV": 2.53, "valence_top_at": "near k = (0, 0.44, 1.06)", "conduction_bottom_at": "near k = (0.37, 0.16, 0.47)", "valence_spin_splitting_meV": 16, "valence_spin_splitting_coefficient_α_eV_Å": 0.18, "conduction_spin_splitting_meV": 58, "conduction_spin_splitting_coefficient_α_eV_Å": 0.23}, "structure": {"cell": {"a": 6.923, "c": 19.027}, "sites": [["Li", "3a", 0, 0, 0], ["Li", "3a", 0, 0, 0.4866], ["Ag", "3a", 0, 0, 0.19], ["Sb", "3a", 0, 0, 0.6776], ["Br", "9b", 0.0133, 0.321, 0.0867], ["Br", "9b", 0.0063, 0.6403, 0.2524]], "relaxed_in": "r²SCAN+rVV10", "starting_structure": "a calculated one from the Alexandria database"}, "ground_state": {"method": "r²SCAN+rVV10", "program": "dft", "energy_above_hull_meV_per_atom": 21, "magnetic_order": "none"}, "notes_on_the_results": {"notes": ["Without the coupling, the conduction edge at the zone-boundary point k = (0.5, 0, 0.5) has three levels within 803 meV. With it, the second pair of levels there lies 697 meV higher than the first, and the third 985 meV higher. The closest fit to one threefold level has a split-off energy of 469 meV. That doesn't count as a value, since levels so far apart may be unrelated, and fit by chance.", "Without the coupling, the valence edge isn't a threefold level that lies clear of the other bands, so it gets no split-off energy.", "Spins at the valence edge: the band's two branches lie 16 meV apart. The edge lies 0.061 Å⁻¹ from the zone-boundary point k = (0, 0.5, 1), where time reversal makes them meet, and 3.4 meV higher than the band there. Near that point they part by 2αk, with a linear coefficient α of 0.18 eV Å roughly along [2 3 1], 0.10 roughly along [1 −3 2], and next to nothing at right angles to both. The spins mix Rashba's pattern with a radial one. Their component along any one axis makes up at most 74% of their squared length, with each direction of k weighted by its splitting squared. The points that are equivalent to it, or nearly, have other axes, and over them all the share is 47%. Rashba's pattern makes up 67% of the spins' squared length, with the same weights.", "Spins at the conduction edge: the band's two branches lie 58 meV apart. The edge lies 0.155 Å⁻¹ from the zone-boundary point k = (0.5, 0, 0.5), where time reversal makes them meet, and 15 meV lower than the band there. Near that point they part by 2αk, with a linear coefficient α of 0.23 eV Å roughly along [0 1 0], 0.08 along [1 1 −3], and next to nothing at right angles to both. The spins mix Rashba's pattern with Dresselhaus's. Their component along any one axis makes up at most 89% of their squared length, with each direction of k weighted by its splitting squared. The points that are equivalent to it, or nearly, have other axes, and over them all the share is 77%. Rashba's pattern makes up 45% of the spins' squared length, with the same weights."]}, "run_times": {"this_property": ["r²SCAN single point, 2 runs (10 atoms): 11 s (50 k-points) and 17 s (196 k-points) on 4 vCPUs (Intel Xeon).", "r²SCAN single point with band energies, 3 runs (10 atoms, 50 k-points): from 13 s (bands at 15 k-points) to 18 s (bands at 41 k-points) on 4 vCPUs (Intel Xeon), summing to 46 s.", "r²SCAN+SOC single point with band energies (10 atoms, 50 k-points, with a search for the band edges over many further k-points): 42 s on 16 vCPUs (Intel Xeon).", "Together these used 16 vCPU-minutes."]}}